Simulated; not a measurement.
{"formula": "BiMg2O2(PO4)", "space_group": "Pnma", "property": "Raman spectrum", "method": {"name": "harmonic modes at Γ, from force constants, Born charges and Raman tensors by perturbation theory in r²SCAN, with Placzek's formula for a powder's areas at 532 nm and 300 K, off resonance", "program": "The DFT code, with our own scripts for the modes, their symmetries and their areas", "known_error": "In our tests on 40 insulators, half of 110 measured Raman lines were met within 1.4%, and nine in ten within 7%; the line of largest area was the one that is measured strongest in 8 of 10 crystals (whose spectra we took from memory), and no efficiency was set against a measured one."}, "notes": ["Strongest means of largest area. Widths aren't calculated, and a narrow line may stand taller.", "Only a few kinds of bond are examined in naming a mode's motion, so it may also stretch others.", "The vibrations are calculated without spin–orbit coupling, which can shift them with such heavy atoms.", "The remaining notes are on the crystal's structure and ground state.", "With spin–orbit coupling a gap in r²SCAN is usually too narrow, so it needn't be nearer the real one than the gap without."], "caution": "The crystal's structure or ground state is in some doubt; see the notes after the results.", "values": {"lines_allowed_by_symmetry": 60, "strongest_line_cm-1": 146, "strongest_line_percent_of_area": 23, "strongest_line_efficiency_1e-9_per_cm_per_sr": 100, "total_efficiency_1e-9_per_cm_per_sr": 430, "lines": [{"frequency_cm-1": 60, "symmetry": "Ag", "area_percent_of_strongest": 6, "kinetic_energy_and_motion": "O 56%, Bi 31%"}, {"frequency_cm-1": 73, "symmetry": "B2g", "area_percent_of_strongest": "<1", "kinetic_energy_and_motion": "Bi 59%, O 31%"}, {"frequency_cm-1": 80, "symmetry": "B3g", "area_percent_of_strongest": "<1", "kinetic_energy_and_motion": "O 57%, P 21%; shifts PO₄ groups"}, {"frequency_cm-1": 91, "symmetry": "Ag", "area_percent_of_strongest": "<1", "kinetic_energy_and_motion": "Bi 60%, O 22%"}, {"frequency_cm-1": 103, "symmetry": "B2g", "area_percent_of_strongest": 57, "kinetic_energy_and_motion": "O 58%, Bi 36%"}, {"frequency_cm-1": 104, "symmetry": "B1g", "area_percent_of_strongest": 9, "kinetic_energy_and_motion": "O 56%, Bi 21%"}, {"frequency_cm-1": 130, "symmetry": "B3g", "area_percent_of_strongest": "<1", "kinetic_energy_and_motion": "O 55%, Bi 33%"}, {"frequency_cm-1": 146, "symmetry": "Ag", "area_percent_of_strongest": 100, "kinetic_energy_and_motion": "Bi 88%"}, {"frequency_cm-1": 149, "symmetry": "B1g", "area_percent_of_strongest": 33, "kinetic_energy_and_motion": "Bi 70%, O 28%"}, {"frequency_cm-1": 150, "symmetry": "B2g", "area_percent_of_strongest": "<1", "kinetic_energy_and_motion": "Bi 64%, O 15%"}, {"frequency_cm-1": 157, "symmetry": "B3g", "area_percent_of_strongest": "<1", "kinetic_energy_and_motion": "O 41%, Mg 32%, Bi 27%"}, {"frequency_cm-1": 158, "symmetry": "Ag", "area_percent_of_strongest": 12, "kinetic_energy_and_motion": "O 49%, Mg 33%"}, {"frequency_cm-1": 162, "symmetry": "B3g", "area_percent_of_strongest": "<1", "kinetic_energy_and_motion": "O 65%, Bi 26%; turns PO₄ groups"}, {"frequency_cm-1": 168, "symmetry": "B2g", "area_percent_of_strongest": "<1", "kinetic_energy_and_motion": "O 37%, Bi 30%, P 17%"}, {"frequency_cm-1": 171, "symmetry": "B1g", "area_percent_of_strongest": "<1", "kinetic_energy_and_motion": "O 70%, Mg 27%"}, {"frequency_cm-1": 183, "symmetry": "B2g", "area_percent_of_strongest": 3, "kinetic_energy_and_motion": "O 39%, Mg 33%, P 23%"}, {"frequency_cm-1": 190, "symmetry": "B1g", "area_percent_of_strongest": 4, "kinetic_energy_and_motion": "O 77%, Mg 20%"}, {"frequency_cm-1": 202, "symmetry": "B1g", "area_percent_of_strongest": "<1", "kinetic_energy_and_motion": "O 69%, P 15%"}, {"frequency_cm-1": 210, "symmetry": "Ag", "area_percent_of_strongest": 2, "kinetic_energy_and_motion": "O 54%, P 31%; shifts PO₄ groups"}, {"frequency_cm-1": 244, "symmetry": "Ag", "area_percent_of_strongest": "<1", "kinetic_energy_and_motion": "Mg 64%, O 34%"}, {"frequency_cm-1": 262, "symmetry": "B3g", "area_percent_of_strongest": "<1", "kinetic_energy_and_motion": "O 89%; turns PO₄ groups"}, {"frequency_cm-1": 279, "symmetry": "B2g", "area_percent_of_strongest": 2, "kinetic_energy_and_motion": "Mg 86%"}, {"frequency_cm-1": 322, "symmetry": "Ag", "area_percent_of_strongest": 9, "kinetic_energy_and_motion": "Mg 59%, O 38%"}, {"frequency_cm-1": 348, "symmetry": "B2g", "area_percent_of_strongest": 1, "kinetic_energy_and_motion": "O 53%, Mg 34%; stretches Mg–O"}, {"frequency_cm-1": 355, "symmetry": "B1g", "area_percent_of_strongest": 11, "kinetic_energy_and_motion": "Mg 77%, O 20%; stretches Mg–O"}, {"frequency_cm-1": 357, "symmetry": "B3g", "area_percent_of_strongest": "<1", "kinetic_energy_and_motion": "Mg 77%, O 20%; stretches Mg–O"}, {"frequency_cm-1": 382, "symmetry": "Ag", "area_percent_of_strongest": "<1", "kinetic_energy_and_motion": "Mg 57%, O 35%; stretches Mg–O"}, {"frequency_cm-1": 388, "symmetry": "Ag", "area_percent_of_strongest": 29, "kinetic_energy_and_motion": "Mg 71%, O 26%"}, {"frequency_cm-1": 390, "symmetry": "B1g", "area_percent_of_strongest": "<1", "kinetic_energy_and_motion": "O 73%, Mg 27%; stretches Mg–O"}, {"frequency_cm-1": 390, "symmetry": "B3g", "area_percent_of_strongest": "<1", "kinetic_energy_and_motion": "O 77%, Mg 22%"}, {"frequency_cm-1": 395, "symmetry": "B2g", "area_percent_of_strongest": "<1", "kinetic_energy_and_motion": "O 55%, Mg 42%"}, {"frequency_cm-1": 400, "symmetry": "B2g", "area_percent_of_strongest": "<1", "kinetic_energy_and_motion": "O 57%, Mg 41%"}, {"frequency_cm-1": 407, "symmetry": "B3g", "area_percent_of_strongest": "<1", "kinetic_energy_and_motion": "O 84%, Mg 16%; stretches Mg–O"}, {"frequency_cm-1": 413, "symmetry": "B2g", "area_percent_of_strongest": "<1", "kinetic_energy_and_motion": "Mg 60%, O 31%; stretches Mg–O"}, {"frequency_cm-1": 415, "symmetry": "Ag", "area_percent_of_strongest": 10, "kinetic_energy_and_motion": "O 67%, Mg 31%"}, {"frequency_cm-1": 416, "symmetry": "B1g", "area_percent_of_strongest": "<1", "kinetic_energy_and_motion": "O 92%; stretches Mg–O"}, {"frequency_cm-1": 427, "symmetry": "B2g", "area_percent_of_strongest": "<1", "kinetic_energy_and_motion": "O 69%, Mg 26%"}, {"frequency_cm-1": 442, "symmetry": "Ag", "area_percent_of_strongest": 5, "kinetic_energy_and_motion": "O 74%, Mg 26%; bends PO₄ groups"}, {"frequency_cm-1": 467, "symmetry": "B1g", "area_percent_of_strongest": "<1", "kinetic_energy_and_motion": "O 93%; bends PO₄ groups"}, {"frequency_cm-1": 479, "symmetry": "B3g", "area_percent_of_strongest": "<1", "kinetic_energy_and_motion": "O 98%"}, {"frequency_cm-1": 482, "symmetry": "B1g", "area_percent_of_strongest": 5, "kinetic_energy_and_motion": "O 97%"}, {"frequency_cm-1": 485, "symmetry": "B3g", "area_percent_of_strongest": "<1", "kinetic_energy_and_motion": "O 95%; bends PO₄ groups"}, {"frequency_cm-1": 529, "symmetry": "Ag", "area_percent_of_strongest": 48, "kinetic_energy_and_motion": "O 80%"}, {"frequency_cm-1": 550, "symmetry": "B3g", "area_percent_of_strongest": "<1", "kinetic_energy_and_motion": "O 63%, P 30%; bends PO₄ groups"}, {"frequency_cm-1": 559, "symmetry": "B1g", "area_percent_of_strongest": "<1", "kinetic_energy_and_motion": "O 67%, P 26%; bends PO₄ groups"}, {"frequency_cm-1": 565, "symmetry": "B2g", "area_percent_of_strongest": "<1", "kinetic_energy_and_motion": "O 78%, P 22%; bends PO₄ groups"}, {"frequency_cm-1": 580, "symmetry": "B2g", "area_percent_of_strongest": "<1", "kinetic_energy_and_motion": "O 79%, Mg 21%; stretches Mg–O"}, {"frequency_cm-1": 589, "symmetry": "Ag", "area_percent_of_strongest": 4, "kinetic_energy_and_motion": "O 92%; stretches Mg–O"}, {"frequency_cm-1": 591, "symmetry": "B2g", "area_percent_of_strongest": "<1", "kinetic_energy_and_motion": "O 94%; stretches Mg–O"}, {"frequency_cm-1": 595, "symmetry": "Ag", "area_percent_of_strongest": 19, "kinetic_energy_and_motion": "O 75%; stretches Mg–O"}, {"frequency_cm-1": 620, "symmetry": "Ag", "area_percent_of_strongest": 2, "kinetic_energy_and_motion": "O 70%, P 27%; bends PO₄ groups"}, {"frequency_cm-1": 646, "symmetry": "B2g", "area_percent_of_strongest": 1, "kinetic_energy_and_motion": "O 72%, P 19%; bends PO₄ groups"}, {"frequency_cm-1": 981, "symmetry": "B2g", "area_percent_of_strongest": "<1", "kinetic_energy_and_motion": "O 95%; stretches P–O"}, {"frequency_cm-1": 982, "symmetry": "Ag", "area_percent_of_strongest": 26, "kinetic_energy_and_motion": "O 93%; stretches P–O"}, {"frequency_cm-1": 988, "symmetry": "B1g", "area_percent_of_strongest": 5, "kinetic_energy_and_motion": "O 57%, P 43%; stretches P–O antisymmetrically"}, {"frequency_cm-1": 988, "symmetry": "B3g", "area_percent_of_strongest": "<1", "kinetic_energy_and_motion": "O 56%, P 43%; stretches P–O antisymmetrically"}, {"frequency_cm-1": 1072, "symmetry": "Ag", "area_percent_of_strongest": 13, "kinetic_energy_and_motion": "O 65%, P 35%; stretches P–O antisymmetrically"}, {"frequency_cm-1": 1098, "symmetry": "Ag", "area_percent_of_strongest": 2, "kinetic_energy_and_motion": "O 63%, P 37%; stretches P–O antisymmetrically"}, {"frequency_cm-1": 1118, "symmetry": "B2g", "area_percent_of_strongest": 4, "kinetic_energy_and_motion": "O 61%, P 38%; stretches P–O antisymmetrically"}, {"frequency_cm-1": 1148, "symmetry": "B2g", "area_percent_of_strongest": "<1", "kinetic_energy_and_motion": "O 63%, P 37%; stretches P–O antisymmetrically"}], "optical_modes_by_where_symmetry_allows_them": {"Raman": "18Ag + 12B1g + 18B2g + 12B3g", "infrared": "17B1u + 11B2u + 17B3u", "neither Raman nor infrared": "12Au"}, "mean_electronic_permittivity": 3.31}, "structure": {"cell": {"a": 11.901, "b": 5.286, "c": 7.808}, "sites": [["Bi", "4c", 0.0971, 0.25, 0.0088], ["Mg", "4c", 0.4011, 0.25, 0.1906], ["Mg", "4c", 0.4058, 0.25, 0.7984], ["P", "4c", 0.1983, 0.25, 0.4823], ["O", "4c", 0.2551, 0.25, 0.3068], ["O", "4c", 0.284, 0.25, 0.6274], ["O", "8d", 0.0045, 0.5019, 0.8281], ["O", "8d", 0.1245, 0.0077, 0.4946]], "relaxed_in": "r²SCAN", "starting_structure": "a calculated one from the Materials Project"}, "ground_state": {"method": "r²SCAN", "program": "dft", "energy_above_hull_meV_per_atom": 0, "magnetic_order": "none"}, "notes_on_the_results": {"notes": ["In the vibration at 146 cm⁻¹, with the largest move of an atom taken as 0.1 Å, the first-order changes of length include −0.02 to +0.03 Å for Mg–O (1.96 to 2.08 Å long, and changing most at 2.07) and +0.03 to +0.04 Å for Bi–O (2.19 to 2.23 Å long, and changing most at 2.23).", "For the three strongest lines, the sites with at least 15% of the kinetic energy are: Bi (88%) in the Ag line at 146 cm⁻¹; Bi (36%), O2 (35%) and O1 (19%) in the B2g line at 103 cm⁻¹; O3 (59%) in the Ag line at 529 cm⁻¹. An element's sites are numbered in the structure's order.", "A separate calculation of its harmonic spectrum, by frozen waves, found no imaginary mode at its own wavevectors.", "The remaining notes are on the crystal's structure and ground state.", "The ground state's band edges weren't searched for again with spin–orbit coupling, so its gap with that may be too wide.", "Without spin–orbit coupling, a wide gap in r²SCAN of an oxide of Bi is typically within about 10% of the measured edge of absorption."]}, "run_times": {"this_property": ["r²SCAN DFPT Γ-point phonons, permittivity and Born charges with their ground state (40 atoms, 24 k-points, further k-points of its own for the field's response): 3.3 min on 16 vCPUs (AMD EPYC).", "r²SCAN DFPT Raman tensors and χ⁽²⁾ with their ground state (40 atoms, 12 k-points, 72-point k-mesh for the density and further k-points of its own for the field's response): 2.2 min on 16 vCPUs (AMD EPYC).", "Together these used 88 vCPU-minutes."]}}